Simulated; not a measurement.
{"formula": "CoSi2", "space_group": "Fm-3m", "property": "surface energy and work function", "of": {"face": "(1 1 1)", "termination": "Si, with Co at 0.77 Å beneath it as cut"}, "method": {"name": "r²SCAN on a slab", "program": "dft", "known_error": "In our r²SCAN tests, work functions were 0.2 eV too low on average and up to 0.7 (37 faces of 16 crystals), and five elements' mean surface energies within 21% of measurement; compounds' are untested."}, "notes": ["The slab has no spin, so any moment that Co would take up at the face is left out.", "The surface stress is rough: in our test on one face of a metal, it went from 0.8 to 1.9 N/m with the mesh and the thickness.", "The cut breaks 24.5 Si–Si (2.66 Å) and 16.4 Co–Si (2.30 Å) bonds per nm², for the two new faces together.", "The slab is bare and stoichiometric. A learned potential (PET-OMat) chose its cut and starting positions, from which r²SCAN relaxed it. A reconstruction may have been missed, and no other thickness was tried."], "structure": {"cell": {"a": 5.315}, "sites": [["Co", "4a", 0, 0, 0], ["Si", "8c", 0.25, 0.25, 0.25]], "relaxed_in": "r²SCAN", "starting_structure": "a measured one from the Crystallography Open Database", "slab": {"atoms": 15, "thickness_A": 15.3, "surface_cell": {"a": 3.76, "b": 3.76, "gamma": 120.0}}}, "values": {"surface_energy_J_per_m2": 1.67, "work_function_eV": 5.24, "tensile_surface_stress_averaged_over_directions_N_per_m": 0.7, "outer_atoms_move_out_from_slab_middle_A": {"Si": -0.11}}, "measured": ["The measured work function is 4.77 eV, on a bulk sample (quoted by Drummond, 1999).", "A measured value depends on the face, and on how clean and flat the surface was.", "Measured on CoSi2 (Fm-3m): work function 4.4 eV.", "Measured on CoSi2 (Fm-3m): work function 4.4 eV (approximate mid-value of reported values)."], "ground_state": {"method": "r²SCAN", "program": "dft", "energy_above_hull_meV_per_atom": 0, "magnetic_order": "none"}, "run_times": {"this_property": ["The learned potential PET-OMat, first guess at the structure, which DFT may not use (3 atoms): 9 s on 4 vCPUs (AMD EPYC).", "The learned potential PET-OMat, screening and relaxations of candidate slabs, 3 runs (at most 112 atoms): from 29 s (1 face) to 92 s (7 faces) on 16 vCPUs (AMD EPYC), summing to 2.5 min.", "r²SCAN relaxation in a fixed cell, 5 runs (cell with vacuum): from 16 s (15 atoms, 100 k-points, 4 steps) to 5.2 min (48 atoms, 40 k-points, 4 steps) on 16 vCPUs, summing to 10 min.", "r²SCAN single point, 4 runs: from 24 s (15 atoms, 225 k-points, cell with vacuum) to 57 s (6 atoms, 3,025 k-points) on 4 vCPUs (Intel Xeon), summing to 2.6 min.", "r²SCAN single point, 5 runs: from 27 s (24 atoms, 165 k-points, cell with vacuum) to 1.9 min (48 atoms, 90 k-points, cell with vacuum) on 16 vCPUs (Intel Xeon), summing to 4.5 min.", "Together these used 4.8 vCPU-hours.", "These runs were for 5 cuts of its faces together."]}}